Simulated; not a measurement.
{"formula": "Mn2Pd8Zn", "space_group": "C2/m", "property": "magnetocrystalline anisotropy and orbital moments", "method": {"name": "r²SCAN with spin–orbit coupling, in the projected form, by second variation, summed by tetrahedra", "program": "dft", "known_error": "On 20 ferromagnetic metals in our tests, given their measured structures and orders, it had the measured easy direction for 16 and the anisotropy constant within a factor of two for 10, but another order can reverse its sign. r²SCAN has no unique form for spins that can tilt. On 60 random magnets with small cells, in the DFT code but with smearing, older PAW data and coarser k-meshes, the spin–orbit part in its multicollinear form, which we trust less, differed from the projected form's by a median of 21%, and had the other sign for 6. In the projected form, second variation came within 10% of self-consistent runs for 56 of the 58 of those that had both."}, "notes": ["In the calculated order, spins are opposed in all of the Mn–Mn pairs at 2.89 Å and in none at 3.98 Å. The real crystal's pattern can be another.", "The anisotropy is for 0 K, and includes the dipolar energy. We haven't tested the orbital moments against measurements.", "An element's sites are numbered as they come in the structure.", "The remaining notes are on the crystal's structure and ground state.", "r²SCAN can give a metal moments that are too large, or that the real one lacks, and can choose the wrong order."], "values": {"anisotropy_constant_MJ_per_m3": 0.12, "anisotropy_energy_meV_per_magnetic_atom": 0.063, "easy_axis": "b", "hard_axis": "[4 0 −3]", "direction_is_clear_of_the_k_point_error": true, "orbital_moments_μB": {"spins along b": {"Mn": 0.018, "Pd4": -0.002}, "spins along [104]": {"Mn": 0.016, "Pd4": 0.005}}}, "structure": {"cell": {"a": 13.848, "b": 3.977, "c": 6.117, "beta": 105.58}, "sites": [["Mn", "4i", 0.2757, 0, 0.3537], ["Pd", "4i", 0.0951, 0, 0.4556], ["Pd", "4i", 0.1784, 0, 0.9139], ["Pd", "4i", 0.3581, 0, 0.8081], ["Pd", "4i", 0.4569, 0, 0.2686], ["Zn", "2a", 0, 0, 0]], "relaxed_in": "r²SCAN", "starting_structure": "a calculated one from the Alexandria database"}, "ground_state": {"method": "r²SCAN", "program": "dft", "energy_above_hull_meV_per_atom": 24, "magnetic_order": "antiferromagnetic"}, "notes_on_the_results": {"notes": ["Spin–orbit coupling is added to the collinear state by second variation. In r²SCAN the spin moments within atomic spheres are Mn ±4.13, Pd4 ±0.04 μB.", "The easiest direction is b. Spins along [104] cost 0.063 meV per magnetic atom more, and along [4 0 −3], the hardest, 0.143. The barrier between the first two is K = 0.124 MJ/m³, to within about 0.042 from the k-points and how they are summed.", "In meV per magnetic atom, the energy along [104] less that along b is made of +0.048 from spin–orbit coupling in second variation with smearing, +0.002 from removing the smearing and +0.012 from the dipolar fields between the atoms (without a sample's shape). Half the change in each element's spin–orbit energy is Mn +0.132, Pd −0.071, Zn −0.001. That splits what two elements cause together equally between them, and would add up to the first part if second order were exact.", "Orbital moments are means over a site's atoms, projected on orthogonalised (Löwdin) atomic orbitals, in second variation, and positive where parallel to the atom's spin.", "The dipolar part is summed over the spin density of the run without spin–orbit coupling. It leaves out each atom's field on itself, taking an atom to be all the points that lie nearest to it. With touching spheres as the atoms, it would be +0.013 meV per magnetic atom, in place of +0.012.", "In its projected form, r²SCAN sees the spin density only along the direction that is being tested, so a tilt of the spins away from that direction has no exchange field.", "The finest k-mesh has 7,290 points. The directions' energies are summed on it by tetrahedra, which have no smearing but converge more slowly with the k-mesh. The density, the spin and orbital moments and the elements' shares have a Gaussian smearing of 0.1 eV. The PAW data and the cutoff, of 528 eV, are the defaults of the DFT code."]}, "run_times": {"this_property": ["r²SCAN single point (11 atoms, 270 k-points, spin-polarised): 35 s on 8 vCPUs (Intel Xeon).", "NumPy and SciPy, dipolar sum over the spin density: 3 s on 8 vCPUs (Intel Xeon).", "r²SCAN single point with force-theorem magnetic anisotropy, continued from the converged state, 2 runs (11 atoms, 270 k-points, spin-polarised): 9.7 min (2,160-point k-mesh for the non-self-consistent bands) and 26 min (7,290-point k-mesh for the non-self-consistent bands) on 8 vCPUs (Intel Xeon).", "Together these used 4.9 vCPU-hours."]}}